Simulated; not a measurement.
{"formula": "YSi2", "space_group": "I4_1/amd", "property": "dilute substitutional solute", "of": {"solute": "Nb"}, "method": {"name": "r²SCAN supercell, relaxed in a fixed cell and corrected for its strain", "program": "dft", "known_error": "In pure non-magnetic metals, plain r²SCAN missed 22 measured heats of solution by 0.13 eV on average and up to 0.5, 32 changes of volume by 0.6 Å³ and up to 3.8, with transition metals' the worst, and 18 bindings with a vacancy by 0.07 eV and up to 0.2, and all three heats at saturation were 0.3 to 0.7 eV too high; no compound was checked."}, "notes": ["One atom of Nb took the place of one of Si or Y in a supercell of 54 atoms that repeats every 11.1 Å, and the atoms were relaxed in the fixed cell. Each of two unlike sites was calculated.", "No site between the atoms was calculated. Each relaxation kept its starting symmetry, so a lower form with less would have been missed. Zero-point motion and the entropy of vibrations are left out.", "Only the kinds of vacancy beside the solute were calculated, and the host's commonest may be another."], "caution": "The crystal's structure or ground state is in some doubt; see the notes after the results.", "structure": {"origin_choice": 2, "cell": {"a": 4.01, "c": 14.324}, "sites": [["Y", "4a", 0, 0.75, 0.125], ["Si", "8e", 0, 0.25, 0.2922]], "relaxed_in": "r²SCAN", "starting_structure": "a calculated one from the Materials Project"}, "values": {"replaces": "Si", "heat_of_solution_from_its_element_eV": 1.05, "chemical_potential_of_the_replaced_atom_for_that_heat_from_its_element_eV": 0.0, "heat_of_solution_at_saturation_eV": 2.65, "change_of_volume_Å3_per_solute_atom": 9.6, "strongest_binding_with_a_neighbouring_vacancy_eV": 0.91, "that_vacancy_is_of": "Si"}, "ground_state": {"method": "r²SCAN", "program": "dft", "energy_above_hull_meV_per_atom": 78, "magnetic_order": "none"}, "notes_on_the_results": {"notes": ["Its heat of solution on Si is 1.05 eV, counted from bcc Nb (space group Im-3m). That is for the growth of the host that favours the solute most, with a chemical potential, counted from the element at 0 K, of 0.00 eV for Si, in equilibrium with solid Y₃Si₅ from our own calculations. It would be 1.05 eV on Y, in the growth that favours each. At saturation the heat on Si is 2.65 eV, with chemical potentials, counted from the elements at 0 K, of −1.61 eV for Nb and 0.00 eV for Si, in equilibrium with solid Y₃Si₅ from our own calculations and solid NbSi₂ from the Materials Project. That heat depends on how stable solid Y₃Si₅ really is, for which only a predicted structure was used. The higher that is, the less dissolves. The host lies 78 meV per atom above its competing phases, which set the chemical potentials. Its own atoms' are on average that much higher, and one element's may be several times that, which would shift the heats.", "Relaxing moves the nearest atoms: 3 Si by 0.06 Å outwards on average. By the cell's stress and the host's bulk modulus, each atom of Nb would swell the crystal by 9.6 Å³, or 50% of a mean atom's volume. For the fixed cell's strain, 0.02 eV has been taken off its energy there. The Nb has next to no moment.", "Its binding energy with a vacancy of Si at 2.37 Å is 0.91 eV, so they attract. There the Nb, which is on Si, moves 1.18 Å towards the empty site, which is 50% of the way. With other neighbours it is 0.24 eV for Si at 2.34 Å. Each is counted from the solute and the vacancy in cells of their own, with every cell corrected for its strain.", "The remaining notes are on the crystal's structure and ground state.", "Learned potentials relaxed some other structures of this formula and put them higher, and DFT didn't calculate them, so one may still be lower."]}, "run_times": {"this_property": ["Choice of a supercell: 2 s on 16 vCPUs (Intel Xeon).", "r²SCAN single point, 3 runs (6 atoms, 1,152 k-points): 6 to 14 s each on 4 vCPUs, summing to 32 s.", "r²SCAN single point, 9 runs: from 35 s (53 atoms, 16 k-points, spin-polarised) to 2.8 min (53 atoms, 128 k-points, spin-polarised) on 16 vCPUs (AMD EPYC), summing to 9.9 min.", "r²SCAN relaxation in a fixed cell, 11 runs (16 k-points): from 20 s (54 atoms, 4 steps) to 2.6 min (53 atoms, 10 steps) on 16 vCPUs, summing to 7.4 min.", "Together these used 4.7 vCPU-hours.", "Its runs, timed or not, include those on the perfect crystal, but not any shared ones behind its elements' energies and its competing phases."]}}